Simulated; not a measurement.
{"formula": "PdS", "space_group": "P4_2/mmc", "property": "plasma frequency and Fermi velocity", "method": {"name": "r²SCAN", "program": "The DFT code and BoltzTraP2 26.3.1", "known_error": "In our tests on 28 metals, its plasma frequencies missed the measured ones by 13% in the median and were mostly too high, most of all in the magnets Fe and FeSn, at 1.7 and 2.6 times the measured."}, "notes": ["BoltzTraP2 interpolated the bands from 5279 irreducible k-points. The sums over the Fermi surface are at 300 K, without spin–orbit coupling. The plasma frequency is Drude's, unscreened. All electrons are taken to have one mean free path λ, which isn't calculated. Correlations that make electrons heavier are left out."], "caution": "Some of these results are doubtful; see the notes after them.", "values": {"plasma_frequency_eV": 0.42, "rms_fermi_velocity_1e5_m_per_s": 1.48, "resistivity_times_mean_free_path_1e-16_ohm_m2": 481, "lowest_plasma_frequency_eV": 0.4, "highest_plasma_frequency_eV": 0.44, "resistivity_times_mean_free_path_along_best_axis_1e-16_ohm_m2": 418, "resistivity_times_mean_free_path_along_worst_axis_1e-16_ohm_m2": 520}, "structure": {"cell": {"a": 3.498, "c": 6.164}, "sites": [["Pd", "2c", 0, 0.5, 0], ["S", "2e", 0, 0, 0.25]], "relaxed_in": "r²SCAN", "starting_structure": "a calculated one from the Open Quantum Materials Database"}, "ground_state": {"method": "r²SCAN", "program": "dft", "energy_above_hull_meV_per_atom": 8, "magnetic_order": "none"}, "notes_on_the_results": {"notes": ["The plasma frequency is 0.40 eV in the ab plane and 0.44 along c, with a root mean square of 0.42. On their own k-mesh, these sums have 0.057 states per eV and atom at the Fermi level.", "The resistivity times λ is 520 × 10⁻¹⁶ Ω m² in the ab plane and 418 along c, with a harmonic mean of 481.", "In this method it has few carriers, whose number rests on a slight overlap of the bands, so these figures are only rough.", "The remaining notes are on the crystal's structure and ground state.", "The crystal's relaxation began in space group C2/c with 4 atoms in the primitive cell, and ended within 0.03 Å of the higher symmetry of space group P4_2/mmc.", "The crystal lies 8 meV per atom above another structure of this formula, a measured one (COD 9013399) in space group P4_2/m.", "The ground state's bands, in r²SCAN, touch or overlap only slightly, and that functional can close a real gap."]}, "run_times": {"this_property": ["r²SCAN single point with band energies, 4 runs (4 atoms, 576 k-points): from 15 s (bands at 267 k-points) to 21 s (bands at 320 k-points) on 4 vCPUs (AMD EPYC), summing to 73 s.", "r²SCAN single point with band energies, 4 runs (4 atoms, 576 k-points): from 11 s (bands at 728 k-points) to 17 s (bands at 2,640 k-points) on 16 vCPUs (AMD EPYC), summing to 56 s.", "BoltzTraP2, band interpolation and Boltzmann transport, 3 runs (4 atoms, 3 bands): from 3 s (267 irreducible k-points) to 18 s (1,910 irreducible k-points) on 4 vCPUs (AMD EPYC), summing to 25 s.", "BoltzTraP2, band interpolation and Boltzmann transport (4 atoms, 3 bands, 5,279 irreducible k-points): 60 s on 32 vCPUs (Intel Xeon).", "Together these used 53 vCPU-minutes."]}}